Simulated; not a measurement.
{"formula": "V2O5", "space_group": "Cc", "property": "point defect", "of": {"defect": "O vacancy", "site": ["O", "4a", 0.5167, 0.1575, 0.0203]}, "method": {"name": "r²SCAN supercell at one k-point, searched from several starting structures in PBEsol, corrected for its size, and set against HSE06's band edges", "program": "VASP 6.6.1, with our DFT code for the band edges and the permittivity, and pydefect 0.10.1 for the correction", "known_error": "Seven anion vacancies' levels were 0.6 eV from measured ones on average; formation energies were 0.5 eV off for Schottky and Frenkel pairs, nearly all in halides, and a like calculation of neutral oxygen vacancies was 0.8 eV off."}, "notes": ["Only the nearest neighbours are listed, so longer bonds may be left out. In such a compound of V, HSE06's gap may be too wide as well as too narrow, and the levels' depths err with it. The edges' error also passes into the formation energies of charged states, and of those with a shallow or localised carrier.", "The remaining notes are on the crystal's structure and ground state.", "The gap in r²SCAN is typically 20 to 30% too narrow, by our tests."], "caution": "Some of these results are doubtful; see the notes after them.", "values": {"host_band_gap_eV": 2.98, "stable_charges": [2, 1, 0], "further_charges_may_be_stable": true, "transition_levels": [{"charges": "+2/+1", "above_valence_band_eV": 2.18, "below_conduction_band_eV": 0.8, "kind": "electron localised at the defect"}, {"charges": "+1/0", "above_valence_band_eV": null, "below_conduction_band_eV": null}], "formation_energy_with_fermi_level_at_valence_band_top_eV": {"+2": -4.14, "+1": -1.96, "0": null}, "formation_energy_with_fermi_level_in_mid_gap_eV": -1.16, "growth_for_these_energies": {"favours_the_defect": "most", "chemical_potentials_from_elements_at_0_K_eV": {"O": -1.24}, "in_equilibrium_with": ["solid V₆O₁₃ from the Materials Project"]}, "opposite_growth": {"chemical_potentials_from_elements_at_0_K_eV": {"O": -1.1}, "in_equilibrium_with": ["O₂ gas at 1000 K and 1 bar"], "adds_to_formation_energy_eV": 0.14}, "unpaired_electrons": {"+2": 0, "+1": 1}, "capture_of_a_carrier": {"charge_before": 1, "captures": "hole", "zero_phonon_line_eV": 2.18, "relaxation_energy_eV": 0.8, "mean_phonon_energy_meV": 97, "huang_rhys_factor": 8.2, "classical_barrier_to_nonradiative_capture_eV": 0.6, "emission_peak_if_radiative_eV": 1.38, "emission_width_at_300_K_eV": 0.67}}, "structure": {"cell": {"a": 7.603, "b": 7.31, "c": 7.568, "beta": 116.41}, "sites": [["V", "4a", 0, 0.1266, 0], ["V", "4a", 0.2024, 0.2708, 0.7061], ["O", "4a", 0.1191, 0.2632, 0.9038], ["O", "4a", 0.1623, -0.0197, 0.1732], ["O", "4a", 0.3306, 0.5039, 0.3222], ["O", "4a", 0.3906, 0.245, 0.6119], ["O", "4a", 0.5167, 0.1575, 0.0203]], "relaxed_in": "r²SCAN", "starting_structure": "a calculated one from the Open Quantum Materials Database"}, "ground_state": {"method": "r²SCAN", "program": "our DFT code", "energy_above_hull_meV_per_atom": 15, "magnetic_order": "none"}, "notes_on_the_results": {"notes": ["Charges from +2 to 0 were calculated, in a supercell of 70 atoms whose images lie 10.5 Å apart. There, at one mean-value k-point, away from Γ, VASP relaxed six defect structures with PBEsol, and then, with r²SCAN, the best at each charge that the defect held. A relaxation stops, often at its first step in the second functional, once it is predicted to gain under 4 meV more in the first or 8 meV in the second, and that gain is counted. One that runs out of steps may have up to 50 meV left. The size correction (after Kumagai and Oba) uses a static permittivity of 16 to 34 by axis. Of three sites it is on the one that is lowest at a charge of +2, by 1.47 and 1.67 eV in PBEsol. Its other charges were started only there, and on another site its levels may differ. Of the five sites that O has, only three were calculated.", "Aligned by the mean electrostatic potential, HSE06's valence-band top lies 0.62 eV below r²SCAN's, and its conduction-band bottom 0.49 eV above r²SCAN's, whose gap is 1.86 eV with the supercell's settings. Unless it is said below, a deep level stays put while those edges move, so its depth changes by that edge's shift.", "At the level (+2/+1) the electron is localised on a single V (one with 6 O neighbours). Its energy is taken from the orbital that it fills, in the distorted cell with that orbital empty, since r²SCAN would spread it out, and moves with the conduction-band bottom from r²SCAN to HSE06. The level (+1/0) isn't given: a further electron may well be held like the one before it, but this method can't show how deeply. It isn't known whether the defect can turn negative.", "At a charge of +2, one V atom nearby moves 1.0 Å away from the site, and then has 5 O at 1.66 to 1.95 Å. At a charge of +1 the defect has the localised electron. 66% of its orbital is on one V. The V's 6 bonds to O, of 1.80 to 1.96 Å, lengthen by between 0.00 and 0.09 Å.", "At a charge of +1 the defect can capture a hole from the valence-band top, which frees 2.18 eV. The atoms then move, by 1.2 amu^½ Å in mass-weighted distance, and give 0.80 eV to phonons, so the emission peaks at 1.38 eV. Of that relaxation, 0.55 eV is the correction for the cell's size, mostly for the ions' polarisation beyond it. The motion and its forces are only those within the cell. By the forces that set off that motion, the phonons' mean energy is 97 meV, and so the Huang–Rhys factor is 8.2. That makes the band 0.66 eV wide at half its height in the cold, and 0.67 eV at 300 K. The two states' parabolas cross 0.60 eV up, which is the classical barrier to capture without light. Any error in HSE06's gap passes into these energies. Stiff modes rule the phonons' mean energy, so the Huang–Rhys factor is a lower bound. The hole is taken from its band's edge, though by this method it first traps itself in this crystal, by 0.35 eV, which would lower the zero-phonon line by as much. In our tests in GaN, this method's emission peaks were 0.15 to 0.9 eV too low.", "By this method an electron also traps itself in the perfect crystal, by 0.19 eV, so no more than the rest of its depth binds it to the defect.", "These numbers aren't settled, and are only for information. With the Fermi level at the valence-band top, the formation energy came out at 0.98 eV or less at a charge of 0. A bound isn't a run's energy, but that of the next charge with a weakly bound carrier added.", "O₂ is taken as no richer than at 1000 K and 1 bar, and all else is at 0 K. With the Fermi level less than 2.07 eV above the valence-band top its energy is below zero, so it would form until it had pushed the Fermi level back.", "The remaining notes are on the crystal's structure and ground state.", "The crystal lies 15 meV per atom above another structure of this formula, one from our own calculations in space group P4/n."]}, "run_times": {"this_property": ["Our DFT code, r²SCAN single point (14 atoms, 63 k-points): 11 s on 4 vCPUs (AMD EPYC).", "Our DFT code, HSE06 single point with band energies (14 atoms, 63 k-points, bands at 2 k-points): 73 s on 16 vCPUs (AMD EPYC).", "Our DFT code, r²SCAN single point with band energies (14 atoms, 96 k-points, bands at 4 k-points): 15 s on 4 vCPUs (AMD EPYC).", "Our DFT code, r²SCAN DFPT Γ-point phonons, permittivity and Born charges with their ground state (14 atoms, 100 k-points, further k-points of its own for the field's response): 50 s on 16 vCPUs (AMD EPYC).", "pydefect, finite-size charge corrections, 9 runs: 2 to 3 s each on 4 vCPUs (AMD EPYC), summing to 23 s.", "Its runs, timed or not, include those on the perfect crystal, and any on an element, but not those behind its hull of competing phases."]}}